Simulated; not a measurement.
{"fragment": "CH3", "formula": "CH3", "covered_by": "Ti*, 24 in the cell, or 17.6 a nm²", "face": "C54-TiSi₂(111)", "about": "Part of a network of reactions for the thermal atomic layer deposition of TiSi2 on itself. The slab was cut from the crystal at rev-vdW-DF2's lattice (a = 4.805, b = 8.267, c = 8.541 Å), and is 6.9 Å thick, with its lowest 42% of atoms held and Si outermost. In rev-vdW-DF2 it had the lowest surface energy of 26 endings of 9 low-index faces that aren't polar, each in its smallest cell, at chemical potentials midway between those of the film's equilibria with its two neighbouring solids. In rev-vdW-DF2's tests of this slab with Cl, CO and an adatom, a finer k-mesh than the energies' moved an energy of adsorption by up to 0.01 eV (1.1%), a wider cell (where the site was the same) by 0.006 eV (0.5%), and more held layers by 0.04 eV (3.5%), where the percentages are of those energies' mean size. The film is taken to be this form of the crystal, though it may grow in another, or be amorphous.", "method": "Plane-wave PAW DFT in our DFT code. rev-vdW-DF2 made the structures and vibrations, from starts that learned potentials proposed, and r²SCAN+rVV10, optB88-vdW and RPBE are single points on those structures. optB88-vdW is close kin to rev-vdW-DF2, so their agreement shows little. RPBE has no dispersion, so it binds large fragments too weakly, to the slab and to each other. A star marks what is adsorbed. Energies are electronic, with no zero-point energy unless they say so. PET-MAD ran with D3 dispersion. The slab is Ti24Si48, with its lowest 30 atoms held, in a cell of 1.36 nm² by 25 Å, with a dipole correction. Its k-mesh is 2×2 shifted for structures and 3×3 for energies, which are extrapolated from a Gaussian smearing of 0.2 eV. Each energy had a search for lower electronic states. rev-vdW-DF2's also tested for a magnet, and the other methods have spin only where it found one. In a bond or a structure the slab's atoms are marked (s) and the layer's (l), and z is from the slab's highest atom under the layer alone. Atoms count as bonded within 1.22 times the sum of their covalent radii plus 0.1 Å, and hollows of different stacking aren't told apart. Wavenumbers are with the slab held still, so by the reduced mass the stretch of a bond to one of its atoms is too low, by up to about half where that atom is much the lighter. The layer is held still too, so the stretch of a heavy atom's bond to one of its light atoms can be several times too low. The layer serves as the surface. Its atoms stay near their places in the lowest arrangement found in which all touch the slab, and none of the slab's moves by over about 1.8 Å. Each energy is taken against that layer alone. Whatever the equation names is added to the whole layer. Whether such a layer would form, or last at a process's temperature, isn't tested here.", "the_layer_alone_in_rev-vdW-DF2": {"copies_by_their_bonds": {"Ti to 2 Si": 6, "Ti to 1 Si": 6, "Ti to 4 Si and 2 Ti": 6, "Ti to 3 Si and 1 Ti": 6}, "contacts_of_bonding_length_between_copies": {"Ti–Ti": 78}, "it_rebuilds_the_face": "It moves atoms of the slab by up to about 0.9 Å."}, "known_errors": ["Against 9 binding energies of H, O and small molecules on Ru, Rh and Ir, derived from measurements, the mean absolute error was 0.33 eV (29% of the mean size) in rev-vdW-DF2, 0.49 (43%) in r²SCAN+rVV10, 0.33 (29%) in optB88-vdW and 0.29 (25%) in RPBE. In rev-vdW-DF2, all of them were too strong. RPBE's error is mostly that of NH₃ and two alkanes, which it binds too weakly or not at all. In rev-vdW-DF2, 7 differences between them of over 0.2 eV (0.61 on average) were 25% off, and 100% had the right sign. So rev-vdW-DF2 missed our pass mark (0.2 eV and 25%, with differences under 50% off and 85% right in sign). Trends between faces are barely tested. No measured case had a halogen, a precursor or a large ligand, or was on Mo or a compound.", "That check is of clean faces. Among spectators only two values were checked, water's binding among O on Ru and CO's barrier to burning among O on Rh (with 0.44 of a layer, against the measured 0.5), and the mean absolute error was 0.18 eV (20% of the mean size) in rev-vdW-DF2, 0.33 (37%) in r²SCAN+rVV10, 0.18 (21%) in optB88-vdW and 0.27 (30%) in RPBE. These are too few for a pass.", "A lower arrangement may exist. A fragment that is no step's reactant has seldom had such a start.", "Of 161 random states and tops on covered faces, a search twice as long from another seed found one lower by over 0.1 eV for 29 (18%), by 1.12 eV at most, and only a higher one for 25. It found one for 1 of the 2 that had none.", "In 14 random cases with no spin in the narrower cells, VASP's r²SCAN+rVV10 gave the saddles' heights over their two ends within 0.008 eV of this program's on average (1.0% of their mean size), and 0.04 eV at worst."], "search": "The learned potential PET-MAD relaxed 32 starts, and then 16 changes to the lowest. Another learned potential relaxed the lowest again, with more starts. DFT relaxed 5 of the proposed structures.", "reaction": "CH3(g) → CH3*", "its_energy_eV": {"covered": {"rev-vdW-DF2": -2.83, "r²SCAN+rVV10": -2.69, "optB88-vdW": -2.8, "RPBE": -2.34, "range": "0.49 eV, 18% of their mean size (0.14 eV without RPBE)", "signs": "agree"}, "clean": {"rev-vdW-DF2": -2.18, "r²SCAN+rVV10": -2.09, "optB88-vdW": -2.11, "RPBE": -1.72}}, "rise_from_the_clean_face_eV": {"rev-vdW-DF2": -0.65, "r²SCAN+rVV10": -0.61, "optB88-vdW": -0.69, "RPBE": -0.63, "range": "0.08 eV, 12% of their mean size (0.08 eV without RPBE)", "signs": "agree"}, "in_rev-vdW-DF2": {"bonded": "C to 2 Ti", "bonded_on_the_clean_face": "C to 1 Si", "bonds_to_the_slab_Å": {"C1–Ti(l)": [2.17, 2.37]}, "own_bonds_Å": {"C1–H2": 1.12, "C1–H3": 1.11, "C1–H4": 1.11}, "bader_charge_e": -0.66, "bader_charges_e": {"C1": -0.58, "H2": -0.04, "H3": -0.01, "H4": -0.02}, "work_function_eV": {"the_layer_alone": 3.52, "with_it": 3.49}, "moment_of_the_cell_μB": {"the_layer_alone": 4.54, "with_it": 0.74}, "wavenumbers_cm-1": "124 213 227 332 457 493 1141 1329 1372 2758 2847 2901", "sum_of_the_atoms_moments_without_their_signs_μB": {"about": "Some moments are opposed, so a change in the cell's moment may be one of their order.", "the_layer_alone": 5.0, "with_it": 4.4}, "structure_Å": "C1 0.00 0.00 3.84; H2 -1.07 0.29 4.00; H3 0.60 0.80 4.34; H4 0.12 -0.94 4.42; Ti(l) -1.08 0.19 1.75; Ti(l) 1.54 -0.66 2.48"}, "doubts": ["Some of these results are doubtful; see the notes after them."], "notes_on_the_results": {"doubts": ["CH3* had the program's warning on its electronic state: changed order."]}, "run_times": ["a search for a fragment's layers with the learned potential PET-MAD (104 atoms): 3,936 s on 16 vCPUs (AMD EPYC).", "anneals by molecular dynamics, and relaxations with a learned potential, and not DFT (96 atoms): 111 s on one shared H100.", "relaxations with a learned potential, and not DFT, 2 runs (96 to 100 atoms): 1 to 5 s each on one shared H100.", "rev-vdW-DF2 relaxation of a slab in our DFT code, 9 runs (96 to 100 atoms): 233 to 893 s each on 16 vCPUs (AMD EPYC, Intel Xeon).", "rev-vdW-DF2 single point on a slab in our DFT code, with a search for lower electronic states, 4 runs (96 to 100 atoms): 204 to 2,150 s each on 16 vCPUs (AMD EPYC, Intel Xeon).", "a search for a fragment's poses with the learned potential PET-MAD (100 atoms): 176 s on 16 vCPUs (AMD EPYC).", "r²SCAN+rVV10 single point on a slab in our DFT code, with a search for lower electronic states, 2 runs (96 to 100 atoms): 794 to 858 s each on 16 vCPUs (Intel Xeon).", "optB88-vdW single point on a slab in our DFT code, with a search for lower electronic states, 2 runs (96 to 100 atoms): 272 to 357 s each on 16 vCPUs (AMD EPYC, Intel Xeon).", "RPBE single point on a slab in our DFT code, with a search for lower electronic states, 2 runs (96 to 100 atoms): 392 to 474 s each on 16 vCPUs (Intel Xeon).", "rev-vdW-DF2 force constants of an adsorbate by finite differences in our DFT code (100 atoms): 1,988 s on 16 vCPUs (Intel Xeon)."]}